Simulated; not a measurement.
{"formula": "Y2O2(CN2)", "space_group": "P-3m1", "property": "shifts of the vibrations at Γ with pressure", "method": {"name": "harmonic modes at Γ, from force constants by perturbation theory in r²SCAN, in cells with 2% less and more volume, with the shape and atoms relaxed", "program": "The DFT code, with our own scripts for the modes and their slopes", "known_error": "In our tests on 14 insulators without moments, half of 62 measured slopes, all under 10 cm⁻¹ per GPa, were met within 0.4, and nine in ten within 1.1."}, "notes": ["A Grüneisen parameter is −d ln ν/d ln V, and a slope is that times the frequency over the bulk modulus, both at zero pressure and 0 K.", "In our tests, two codes' Grüneisen parameters differed by up to 0.15 for lines above 170 cm⁻¹, and mostly by up to 0.4 for those from 90 to 150, and none under 90 was compared. For a line near 90 cm⁻¹ that pressure softens fast, they were −5.9 and −4.4.", "Polar modes are taken at their transverse frequencies.", "The remaining notes are on the crystal's structure and ground state.", "The gap in r²SCAN is typically 20 to 30% too narrow, by our tests."], "values": {"highest_mode_slope_cm-1_per_GPa": 6.8, "highest_mode_gruneisen_parameter": 0.41, "least_gruneisen_parameter_of_modes_from_50_cm-1": -0.3, "modes": [{"frequency_cm-1": 121, "symmetry": "Eg", "allowed_in": "Raman", "gruneisen_parameter": -0.3, "slope_cm-1_per_GPa": -0.3, "kinetic_energy_and_motion": "Y 79%, N 16%"}, {"frequency_cm-1": 203, "symmetry": "Eu", "allowed_in": "infrared", "gruneisen_parameter": 3.07, "slope_cm-1_per_GPa": 4.8, "kinetic_energy_and_motion": "N 55%, C 27%, Y 18%; shifts CN₂ groups"}, {"frequency_cm-1": 222, "symmetry": "Eg", "allowed_in": "Raman", "gruneisen_parameter": 2.15, "slope_cm-1_per_GPa": 3.7, "kinetic_energy_and_motion": "N 82%, Y 18%; turns CN₂ groups"}, {"frequency_cm-1": 252, "symmetry": "A1g", "allowed_in": "Raman", "gruneisen_parameter": 1.0, "slope_cm-1_per_GPa": 2.0, "kinetic_energy_and_motion": "Y 96%"}, {"frequency_cm-1": 268, "symmetry": "A2u", "allowed_in": "infrared", "gruneisen_parameter": 2.03, "slope_cm-1_per_GPa": 4.2, "kinetic_energy_and_motion": "N 53%, Y 24%, C 20%; shifts CN₂ groups"}, {"frequency_cm-1": 422, "symmetry": "Eu", "allowed_in": "infrared", "gruneisen_parameter": 1.82, "slope_cm-1_per_GPa": 5.9, "kinetic_energy_and_motion": "O 87%; stretches Y–O"}, {"frequency_cm-1": 447, "symmetry": "A2u", "allowed_in": "infrared", "gruneisen_parameter": 0.72, "slope_cm-1_per_GPa": 2.5, "kinetic_energy_and_motion": "O 83%; stretches Y–O"}, {"frequency_cm-1": 480, "symmetry": "Eg", "allowed_in": "Raman", "gruneisen_parameter": 1.59, "slope_cm-1_per_GPa": 5.9, "kinetic_energy_and_motion": "O 95%; stretches Y–O"}, {"frequency_cm-1": 480, "symmetry": "A1g", "allowed_in": "Raman", "gruneisen_parameter": 0.85, "slope_cm-1_per_GPa": 3.1, "kinetic_energy_and_motion": "O 96%; stretches Y–O"}, {"frequency_cm-1": 654, "symmetry": "Eu", "allowed_in": "infrared", "gruneisen_parameter": -0.15, "slope_cm-1_per_GPa": -0.7, "kinetic_energy_and_motion": "C 68%, N 32%; bends CN₂ groups"}, {"frequency_cm-1": 1328, "symmetry": "A1g", "allowed_in": "Raman", "gruneisen_parameter": 0.39, "slope_cm-1_per_GPa": 4.0, "kinetic_energy_and_motion": "N 100%; stretches C–N symmetrically"}, {"frequency_cm-1": 2135, "symmetry": "A2u", "allowed_in": "infrared", "gruneisen_parameter": 0.41, "slope_cm-1_per_GPa": 6.8, "kinetic_energy_and_motion": "C 71%, N 29%; stretches C–N antisymmetrically"}], "bulk_modulus_GPa": 129, "percent_change_of_axes_for_1_percent_of_volume": {"a": 0.38, "c": 0.25}}, "structure": {"cell": {"a": 3.708, "c": 8.18}, "sites": [["Y", "2d", "1/3", "2/3", 0.3226], ["C", "1a", 0, 0, 0], ["O", "2d", "1/3", "2/3", 0.6033], ["N", "2c", 0, 0, 0.15]], "relaxed_in": "r²SCAN", "starting_structure": "a calculated one from the Materials Project"}, "ground_state": {"method": "r²SCAN", "program": "dft", "energy_above_hull_meV_per_atom": 0, "magnetic_order": "none"}, "notes_on_the_results": {"notes": ["A separate calculation of its harmonic spectrum, by frozen waves, found no imaginary mode at its own wavevectors."]}, "run_times": {"this_property": ["r²SCAN relaxation in a fixed cell, 5 runs (7 atoms, 450 k-points): from 9 s (1 step) to 16 s (5 steps) on 4 vCPUs (AMD EPYC), summing to 62 s.", "r²SCAN DFPT Γ-point phonons with their ground state, 3 runs (7 atoms, 108 k-points): 16 to 19 s each on 4 vCPUs (AMD EPYC), summing to 52 s.", "Together these used 7.6 vCPU-minutes."]}}